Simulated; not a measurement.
{"formula": "ScMgCu4", "space_group": "F-43m", "property": "plasma frequency and Fermi velocity", "method": {"name": "r²SCAN", "program": "The DFT code and BoltzTraP2 26.3.1", "known_error": "In our tests on 28 metals, its plasma frequencies missed the measured ones by 13% in the median and were mostly too high, most of all in the magnets Fe and FeSn, at 1.7 and 2.6 times the measured."}, "notes": ["BoltzTraP2 interpolated the bands from 511 irreducible k-points. The sums over the Fermi surface are at 300 K, without spin–orbit coupling. The plasma frequency is Drude's, unscreened. All electrons are taken to have one mean free path λ, which isn't calculated. Correlations that make electrons heavier are left out."], "values": {"plasma_frequency_eV": 4.9, "rms_fermi_velocity_1e5_m_per_s": 5.45, "resistivity_times_mean_free_path_1e-16_ohm_m2": 11.8}, "structure": {"cell": {"a": 7.002}, "sites": [["Sc", "4a", 0, 0, 0], ["Mg", "4c", 0.25, 0.25, 0.25], ["Cu", "16e", 0.6245, 0.6245, 0.6245]], "relaxed_in": "r²SCAN", "starting_structure": "a calculated one from the Open Quantum Materials Database"}, "ground_state": {"method": "r²SCAN", "program": "dft", "energy_above_hull_meV_per_atom": 0, "magnetic_order": "none"}, "notes_on_the_results": {"notes": ["On their own k-mesh, these sums have 0.44 states per eV and atom at the Fermi level."]}, "run_times": {"this_property": ["r²SCAN single point with band energies, 6 runs (6 atoms, 8×8×8 k-mesh): from 9 s (bands at 45 k-points) to 28 s (bands at 320 k-points) on 4 vCPUs (AMD EPYC), summing to 1.8 min.", "r²SCAN single point with band energies (6 atoms, 8×8×8 k-mesh, bands at 511 k-points): 10 s on 16 vCPUs (AMD EPYC).", "BoltzTraP2, band interpolation and Boltzmann transport, 4 runs (6 atoms, 5 bands): from 6 s (45 irreducible k-points) to 9 s (511 irreducible k-points) on 4 vCPUs (AMD EPYC), summing to 30 s.", "Together these used 12 vCPU-minutes."]}}